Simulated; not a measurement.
{"material": "amorphous Si₇₈Y₂₂ oxynitride with 33% N", "family": "silicate glasses and oxynitrides", "design": {"base": "Si", "second": "Y", "second_percent": 22, "third": null, "third_percent": 0, "fourth": null, "fourth_percent": 0, "nitrogen": 33}, "nominal_atomic_percent": {"N": 20.42, "O": 41.45, "Si": 29.74, "Y": 8.39}, "method": "One cell of this glass, which learned potentials quenched from the melt and DFT then relaxed. One cell's values scatter about the glass's. Springs kept the hot anions from pairing. So fast a quench leaves more disorder than a real glass has, and the composition may really crystallise or unmix. VASP then calculated the cells in r²SCAN+rVV10 at one k-point, without spin. A cell counts as relaxed if no force is over 0.15 eV/Å. A learned potential proposes how the ions follow a strain or a field, and directions in which it slides are pinned. That can leave one cell's modulus a fifth too high. The moduli are Voigt's averages, an upper bound. Neighbours are counted within 1.32 times the cation's usual distance to its three nearest anions, and their means are over the cations. The mean bond length averages each kind of bond's median. The formation energy is from the elements' crystals and molecules, whose runs had their own cutoff and k-meshes, with no correction. The electrons' responses are plain r²SCAN's. The spectrum is of independent electrons on a finer mesh, with the empty bands raised by HSE06's shift. Tauc's line is fitted where α is 30,000 to 200,000 per cm, and no gap is given where it ends well below the cells' lowest transitions. The index is at 633 nm, from ε∞ in a finite field, with that spectrum's dispersion.", "check_against_measurements": {"summary": "Against measurements on dense films and bulk glasses of oxides and oxynitrides, this method's mean error, and its root-mean-square error in a change, were: density 1% low and 5% (45 cases); Young's modulus 18% low and 21% (29 cases); index 1% high and 3% (34 cases); dielectric constant κ 3% low and 37% (76 cases); Tauc gap 13% low and 23% (31 cases, and 1 with no value). Over amorphous materials of all sorts, they were 1% high and 2% for 50 bond lengths, and 1% high and 13% for 53 coordination numbers. No formation energy or thermal conductivity was compared.", "properties": {"density": {"bar": "met", "least_change_taken_as_resolved": "12%"}, "Young's modulus": {"bar": "missed, with an error in a change of 21% (23% among films), against a bar of 11% and 64% for predicting no change", "least_change_taken_as_resolved": "26%"}, "refractive index": {"bar": "missed, with an error in a change of 4.1% among films, against a bar of 3.5% and 19% for predicting no change", "least_change_taken_as_resolved": "7%"}, "dielectric constant κ": {"bar": "missed, with an error in a change of 37% (45% among films), against a bar of 15% and 90% for predicting no change", "least_change_taken_as_resolved": "57%"}, "Tauc gap": {"bar": "missed, with an error in a change of 23%, against a bar of 9% and 39% for predicting no change", "least_change_taken_as_resolved": "26%"}, "mean bond length": {"bar": "missed, with an error in a change of 2.7% among films, against a bar of 2% and 22% for predicting no change", "least_change_taken_as_resolved": "4%"}, "mean coordination number": {"bar": "missed, with an error in a change of 13% (15% among films), against a bar of 10% and 69% for predicting no change", "least_change_taken_as_resolved": "17%"}}}, "atoms_in_the_cell": {"N": 20, "O": 42, "Si": 30, "Y": 8}, "density_g_per_cm3": 3.187, "youngs_modulus_gpa": 113.137, "mean_coordination": 4.5, "mean_bond_length_angstrom": 1.876, "formation_energy_ev_per_atom": -2.49, "bulk_modulus_gpa": 80.125, "shear_modulus_gpa": 44.73, "failures": [], "structure_from_the_learned_potential": {"cubic_cell_side_angstrom": 10.926, "positions_angstrom": {"N": [[6.001, 3.073, 2.204], [7.309, 6.221, 3.668], [10.728, 2.802, 7.04], [6.343, 0.508, 8.304], [6.154, 5.699, 7.988], [7.955, 9.362, 6.91], [10.874, 4.578, 3.927], [3.335, 3.997, 3.644], [3.875, 4.667, 1.286], [3.745, 1.637, 2.325], [6.041, 4.311, 10.581], [6.098, 3.149, 7.842], [6.881, 1.677, 10.915], [8.062, 10.311, 9.679], [2.629, 8.647, 9.981], [5.24, 4.329, 5.43], [2.635, 3.399, 6.356], [10.088, 10.033, 2.739], [4.306, 6.61, 3.108], [10.031, 7.11, 2.822]], "O": [[9.237, 6.792, 5.424], [8.355, 3.742, 1.174], [7.457, 0.087, 2.796], [3.358, 0.111, 0.207], [1.86, 2.26, 0.352], [0.875, 2.192, 4.583], [3.964, 4.563, 8.679], [9.725, 5.857, 7.853], [10.389, 1.972, 2.437], [10.801, 4.964, 1.331], [3.861, 1.9, 8.329], [2.621, 8.262, 6.97], [4.799, 6.711, 10.373], [1.756, 3.478, 8.982], [1.737, 6.185, 2.595], [10.008, 0.194, 7.424], [9.08, 5.524, 10.42], [3.242, 8.667, 4.423], [9.025, 10.916, 5.009], [3.286, 8.959, 1.784], [0.675, 8.425, 1.038], [4.957, 7.547, 6.238], [10.889, 9.44, 9.655], [7.743, 4.632, 6.091], [0.338, 6.946, 9.757], [1.384, 0.29, 1.961], [9.088, 8.741, 0.654], [0.419, 1.283, 9.157], [8.573, 7.623, 9.196], [8.699, 1.965, 8.835], [6.115, 8.618, 8.638], [6.262, 6.413, 1.326], [10.692, 9.105, 6.269], [1.863, 0.843, 6.419], [5.659, 8.558, 2.947], [2.921, 6.048, 5.509], [5.276, 9.464, 0.231], [9.062, 2.914, 4.498], [4.966, 1.259, 5.998], [10.046, 0.31, 0.411], [8.172, 8.694, 3.872], [10.471, 3.283, 10.43]], "Si": [[4.31, 3.272, 2.306], [3.161, 5.441, 2.663], [1.021, 8.3, 10.373], [9.374, 10.037, 6.339], [9.745, 6.5, 9.302], [3.454, 7.631, 5.707], [5.124, 5.512, 0.456], [9.667, 4.341, 0.405], [10.233, 8.531, 1.911], [1.152, 2.321, 6.213], [10.508, 2.923, 3.773], [6.274, 4.482, 6.735], [5.635, 4.386, 8.94], [3.08, 3.315, 8.091], [8.595, 10.237, 3.605], [4.014, 8.291, 3.041], [0.162, 5.714, 2.739], [6.012, 6.904, 2.904], [7.081, 9.885, 8.205], [6.859, 3.191, 0.7], [7.497, 1.058, 9.499], [9.518, 9.953, 10.471], [0.921, 2.578, 10.015], [10.106, 1.664, 8.09], [8.702, 7.159, 3.966], [2.568, 1.096, 1.221], [3.624, 9.406, 0.222], [5.325, 1.636, 7.535], [10.692, 0.463, 1.914], [3.584, 4.542, 5.297]], "Y": [[3.327, 1.544, 4.742], [1.201, 9.916, 7.556], [7.768, 7.117, 7.097], [9.897, 4.705, 6.047], [4.294, 7.343, 8.363], [7.204, 3.953, 3.981], [5.829, 0.446, 1.522], [6.907, 8.024, 10.633]]}}, "structure_relaxed_by_dft": {"cubic_cell_side_angstrom": 10.93, "positions_angstrom": {"N": [[5.992, 3.084, 2.202], [7.307, 6.224, 3.685], [10.731, 2.804, 7.048], [6.335, 0.503, 8.322], [6.178, 5.692, 7.982], [7.949, 9.369, 6.904], [10.851, 4.584, 3.915], [3.332, 3.998, 3.654], [3.869, 4.671, 1.292], [3.74, 1.638, 2.337], [6.042, 4.309, 10.589], [6.1, 3.143, 7.84], [6.878, 1.671, 10.929], [8.072, 10.318, 9.673], [2.633, 8.648, 9.999], [5.258, 4.316, 5.418], [2.637, 3.401, 6.372], [10.086, 10.042, 2.746], [4.304, 6.612, 3.103], [10.03, 7.118, 2.824]], "O": [[9.237, 6.788, 5.423], [8.359, 3.743, 1.177], [7.45, 0.09, 2.782], [3.39, 0.119, 0.218], [1.866, 2.259, 0.354], [0.889, 2.212, 4.586], [3.978, 4.575, 8.675], [9.741, 5.86, 7.858], [10.405, 1.974, 2.435], [10.806, 4.979, 1.323], [3.864, 1.912, 8.359], [2.628, 8.262, 6.976], [4.814, 6.706, 10.368], [1.763, 3.492, 9.0], [1.734, 6.192, 2.613], [10.001, 0.197, 7.428], [9.075, 5.53, 10.422], [3.253, 8.675, 4.428], [9.001, 0.015, 5.002], [3.295, 8.988, 1.793], [0.677, 8.437, 1.043], [4.981, 7.56, 6.233], [10.896, 9.441, 9.653], [7.757, 4.623, 6.084], [0.334, 6.952, 9.77], [1.383, 0.274, 1.944], [9.092, 8.743, 0.653], [0.423, 1.285, 9.162], [8.587, 7.644, 9.191], [8.698, 1.966, 8.843], [6.122, 8.609, 8.643], [6.258, 6.406, 1.333], [10.68, 9.132, 6.23], [1.858, 0.839, 6.421], [5.661, 8.563, 2.942], [2.952, 6.045, 5.521], [5.287, 9.45, 0.218], [9.071, 2.892, 4.508], [4.942, 1.246, 6.02], [10.045, 0.308, 0.41], [8.173, 8.701, 3.875], [10.475, 3.289, 10.435]], "Si": [[4.3, 3.277, 2.308], [3.155, 5.439, 2.671], [1.025, 8.307, 10.384], [9.355, 10.06, 6.328], [9.747, 6.508, 9.306], [3.467, 7.635, 5.711], [5.119, 5.507, 0.458], [9.668, 4.348, 0.406], [10.237, 8.54, 1.916], [1.153, 2.328, 6.224], [10.513, 2.925, 3.774], [6.286, 4.47, 6.73], [5.651, 4.388, 8.943], [3.084, 3.328, 8.099], [8.589, 10.247, 3.6], [4.014, 8.292, 3.042], [0.155, 5.723, 2.737], [6.013, 6.905, 2.911], [7.081, 9.887, 8.208], [6.856, 3.188, 0.707], [7.496, 1.057, 9.511], [9.522, 9.953, 10.468], [0.923, 2.582, 10.023], [10.106, 1.666, 8.097], [8.699, 7.165, 3.965], [2.573, 1.095, 1.228], [3.634, 9.41, 0.219], [5.32, 1.631, 7.555], [10.694, 0.462, 1.911], [3.6, 4.53, 5.305]], "Y": [[3.324, 1.519, 4.741], [1.187, 9.911, 7.53], [7.76, 7.128, 7.082], [9.914, 4.723, 6.054], [4.307, 7.333, 8.36], [7.233, 3.936, 3.973], [5.809, 0.435, 1.516], [6.916, 8.002, 10.64]]}}, "run_times": ["melt and quench on the learned potential PET-MAD-S 1.6 (with VASP's single points, to correct its pressure), 6 runs (97 to 102 atoms): 9,374 to 9,666 s each on 4 vCPUs (AMD EPYC).", "r²SCAN+rVV10 relaxation in VASP, 6 runs (97 to 102 atoms): 239 to 724 s each on 16 vCPUs (AMD EPYC).", "r²SCAN response to a field in VASP, 4 runs (97 to 102 atoms): 1,056 to 2,301 s each on 16 vCPUs (AMD EPYC).", "r²SCAN+rVV10 force constants in VASP, 4 runs (97 to 102 atoms): 328 to 2,088 s each on 16 vCPUs (AMD EPYC, Intel Xeon).", "r²SCAN+rVV10 elastic constants in VASP, 6 runs (97 to 102 atoms): 596 to 1,551 s each on 16 vCPUs (AMD EPYC).", "HSE06 levels in VASP, 4 runs (97 to 102 atoms): 140 to 243 s each on 16 vCPUs (AMD EPYC).", "r²SCAN optical spectrum in VASP, 4 runs (97 to 102 atoms): 489 to 835 s each on 16 vCPUs (AMD EPYC)."]}